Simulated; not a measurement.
{"sort": "desorption of a product", "process": "chemical etching, by neutral molecules or atoms in a vacuum, with no ions, light or solvent", "equation": "(*As)₂(*AsCl)GaCl → the surface without it + GaCl(g)", "notation": "A star marks an atom that is bound to the rest of the solid, a dot a dangling bond, and (g) one molecule or atom in the gas.", "surface": "The surface had already been through *Ga + *As + Cl₂(g) → *Ga–Cl + *As–Cl. Each earlier step gave the lowest such product that a search found, whatever its barrier.", "series": [{"series": "A surface atom desorbs with its end groups (the earlier steps: 1 × Cl₂ on one cation; what leaves with it: Cl)", "what_changes": "the surface and its site", "here": "bare GaAs(110); Ga"}, {"what_changes": "the halogen X", "here": "Cl"}], "method": {"slab": "The slab was cut from the bulk crystal, with 5 atomic layers and a bare, relaxed back. The lowest 2 are held. For this record DFT relaxed all but the 24 held atoms of the slab's 62 (Ga₃₀As₃₀Cl₂), in a periodic cell of 11.98 by 11.30 Å at 90° (1.35 nm²) that is 25 Å high. The cell's sides and the held atoms' places were set beforehand, with our DFT code, another plane-wave PAW code.", "dft": "Plane-wave PAW DFT in VASP 6.6.1, with a cutoff of 500 eV, a 2×2 mesh of k-points shifted from Γ by 0.5 and 0.5 of a step, Gaussian smearing of 0.01 eV and a dipole correction. Each gas is one molecule in a box, at the same cutoff. The PAW datasets are VASP's As_GW, As_d, Cl_h and Ga_d, whose projectors are applied in real space on slabs. Of an element's two, the one with the d shell as valence is for its atoms in the bonds that the search named, those that leave, those bound to N, O or F before the step, and a gas's. Structures were converged on r²SCAN+rVV10's own forces, to 0.045 eV/Å unless a doubt says otherwise, by our optimiser, in which a learned potential only chooses the next point. Each energy is then a single point from a fresh start, with its total moment held at a whole number. Where a closed shell on a slab had orbitals that polarise easily, or a narrow gap, a start with opposed moments was tried too, and a triplet if that won, if the gap was narrow or, in r²SCAN+rVV10, if one atom had filled and empty levels close together. A molecule with a small gap was tried at other total moments. Other methods began from r²SCAN+rVV10's moments, and on a slab kept an open shell's total. The lowest state is given, and that search can miss a lower one. The values in HSE06-D3(BJ), rev-vdW-DF2 and RPBE are such single points on r²SCAN+rVV10's structures, and not those methods' own minima or saddles. RPBE has no dispersion term, so can put a state that dispersion binds, as it does a large adsorbed molecule, far too high. Short launches in RPBE start each run, seed its spins, and print the charges of r²SCAN+rVV10's orbitals, which they then hold still. Their energies and forces, of which VASP can warn, aren't used. HSE06's exact exchange is on VASP's coarser grid (PRECFOCK = Fast), which by an estimate puts about 1% of such cases off by 0.02 to 0.05 eV, or over 10% of a small value.", "search": "Paths were searched with the potential PET-MAD (PET-MAD-S 1.6, learned from r²SCAN without spin), with D3(BJ) added. From 1 choice of reacting atoms it relaxed 95 poses with the bonds half made, tried to climb from 3 of them to saddles, and drove the bonds from 10 other starts, and found 10 paths, repeats included. 4 of the lowest paths were then tried in DFT. The record gives the lowest, preferring those without side reactions. Each saddle has a negative curvature in DFT, and was followed down on both sides. A lower path, or another reaction altogether, may exist. Beside those counts, a second search from 21 new starts, with another learned potential, offered DFT two further paths. The path that is given came from it. The lowest product was also sought by a second search, from new starts.", "zero_point_terms": "They are harmonic, from the vibrations of 13 atoms at and around the reacting bonds, with all the others held. DFT's are from central differences of 0.03 Å, which soften the turning of an X–H, so that a free H₂'s or HF's reads up to about 200i cm⁻¹. "}, "known_errors": ["This sort of step hasn't been checked against measurements. Where 17 saddles from the same search were set against experiments, mostly for small molecules on silicon and metals, r²SCAN+rVV10's energy from the gas was off by 0.38 eV on average (70% of their mean size), and too low in 16. These checks, and any counts of repeated searches, are from calculations in our DFT code, another code. The quickest 26 of 28 steps that were searched afresh in both codes had the same sort of outcome, though in one a search found only a part of the path. Their r²SCAN+rVV10 barriers and other energies differed by a mean 0.018 eV (under 2%), and by at most 0.05 eV but for two reaction energies (0.13 and 0.28 eV), whose searches probably found different products. The other 2 weren't compared.", "In a random 44 steps with a whole barrier, a harder search from another seed moved that by a mean 0.04 eV (3%), and lowered no highest saddle by over 0.05 eV, but in two it found only a barrier 0.3 or 0.5 eV (5 or 48%) higher. Of eight with a partial or stray path, it lowered one by 1.05 eV (75% of those barriers' mean). Of 11 with no barrier, it gave a saddle in one. ", "Energies are electronic ones, extrapolated to no smearing, with no zero-point, thermal or entropy terms and no spin–orbit coupling. They hold for this slab and coverage, and the slab's size wasn't varied for this case.", "A surface that earlier steps prepared may not be in its lowest form. "], "doubts": ["Some of these results are doubtful; see the notes after them."], "reacting_bonds": {"mechanism_searched": "The reacting Ga atom and its Cl are drawn away from every atom that holds them. They may rest on others before they desorb.", "site_and_mechanism": "directly", "bonds_to_break": ["Ga49–As43", "Ga49–As55", "Ga49–As59"]}, "outcome": "One saddle was found on the path. The step's largest rise is from the surface before the step to the products apart. The group first moves to another site (Ga49–Ga53 and Ga49–As60 formed), so the saddles are those of that move, and not of its leaving.", "values": [{"quantity": "barrier, for a move to another site", "definition": "The energy of the saddle less that of the surface before the step.", "eV": {"r²SCAN+rVV10": 2.5, "HSE06-D3(BJ)": 2.7, "rev-vdW-DF2": 2.11, "RPBE": 2.0}, "agreement": "The slab's 3 methods with dispersion span 0.59 eV, or 24% of r²SCAN+rVV10's value.", "zero_point_term_to_add_eV": {"r²SCAN+rVV10": -0.05}}, {"quantity": "reverse barrier, for a move to another site", "definition": "The energy of the saddle less that of the path's end.", "eV": {"r²SCAN+rVV10": 0.93, "HSE06-D3(BJ)": 1.02, "rev-vdW-DF2": 0.98, "RPBE": 1.09}, "agreement": "The slab's 3 methods with dispersion span 0.09 eV, or 10% of r²SCAN+rVV10's value.", "zero_point_term_to_add_eV": {"r²SCAN+rVV10": -0.02}}, {"quantity": "largest rise", "definition": "Each method's own largest rise from one state to a later one, between the reactants and the products, among the states that it calculated. In r²SCAN+rVV10 it's from the surface before the step to the products apart.", "eV": {"r²SCAN+rVV10": 2.73, "HSE06-D3(BJ)": 2.9, "rev-vdW-DF2": 2.11, "RPBE": 2.0}, "agreement": "The slab's 3 methods with dispersion span 0.79 eV, or 29% of r²SCAN+rVV10's value.", "zero_point_term_to_add_eV": {"r²SCAN+rVV10": -0.06}}, {"quantity": "reaction energy", "definition": "The energy of the products apart less that of the surface before the step. It's negative where the step releases energy. The surface after is the lowest of 2 relaxed forms.", "eV": {"r²SCAN+rVV10": 2.73, "HSE06-D3(BJ)": 2.9, "rev-vdW-DF2": 2.03, "RPBE": 1.35}, "agreement": "The slab's 3 methods with dispersion agree on the sign, and span 0.87 eV, or 32% of r²SCAN+rVV10's value. RPBE, without dispersion, has the same sign as r²SCAN+rVV10.", "zero_point_term_to_add_eV": {"r²SCAN+rVV10": -0.06}}, {"quantity": "reaction energy before anything leaves, for a move to another site", "definition": "The energy of the path's end less that of the surface before the step.", "eV": {"r²SCAN+rVV10": 1.57, "HSE06-D3(BJ)": 1.68, "rev-vdW-DF2": 1.14, "RPBE": 0.91}, "agreement": "The slab's 3 methods with dispersion agree on the sign, and span 0.54 eV, or 34% of r²SCAN+rVV10's value. RPBE, without dispersion, has the same sign as r²SCAN+rVV10.", "zero_point_term_to_add_eV": {"r²SCAN+rVV10": -0.03}}, {"quantity": "desorption energy of what leaves", "definition": "The energy of the products apart less that of the path's end. It includes the surface's relaxation afterwards, and no barrier to it was searched for.", "eV": {"r²SCAN+rVV10": 1.16, "HSE06-D3(BJ)": 1.22, "rev-vdW-DF2": 0.9, "RPBE": 0.44}, "agreement": "The slab's 3 methods with dispersion agree on the sign, and span 0.32 eV, or 28% of r²SCAN+rVV10's value. RPBE, without dispersion, has the same sign as r²SCAN+rVV10.", "zero_point_term_to_add_eV": {"r²SCAN+rVV10": -0.03}}], "notes": ["A separate search over sites and conformers found no product of this equation alone that lies more than 0.05 eV below this path's.", "HSE06-D3(BJ)'s values, and any that build on them, are less sure for the saddle, where r²SCAN+rVV10's gap is under 0.3 eV, since exact exchange on so few k-points can open a false gap."], "states": {"about": "All of these are r²SCAN+rVV10's, unless a key names another method. An atom's number is its place in the cell, and a bonded neighbour is any atom within about 1.3 times the sum of the covalent radii, which at a saddle can be a mere contact. Energies count from the surface before the step, with any arriving gas far away. An imaginary wavenumber is from DFT's curvature along a direction that the optimiser's model gave, so its size is roughly a lower limit. An atom's moment is that within its Voronoi cell. A slab's gap and edges are those of the whole thin slab at its k-points, surface states and underside included, so they aren't the material's own. Those points omit Γ, so they can overstate even the slab's gap, and serve only to compare states. Where a molecule has no bound empty level, its LUMO is a state of its box. The dipole is the whole cell's, and is positive where its positive end is on top. Bader's charges are from VASP's smooth valence density, in basins that critic2 found, and in tests lay up to 0.23 e from those of our DFT code (about 6% of Si's, and 10% of H's). ", "in_order": [{"state": "the surface before the step", "is": "a minimum", "energy_eV": 0.0, "lengths_Å": {"Ga49–As43": 2.46, "Ga49–As55": 2.55, "Ga49–As59": 2.42}, "bonded_neighbours_Å": {"As43": "Ga28 2.44, Ga39 2.45, Ga49 2.46, Ga37 2.46", "Ga49": "Cl61 2.18, As59 2.42, As43 2.46, As55 2.55", "As55": "Cl62 2.21, Ga51 2.45, Ga40 2.47, Ga49 2.55", "As59": "Ga53 2.40, Ga49 2.42, Ga38 2.45"}, "bader_charges_e": {"As43": -0.71, "Ga49": 0.94, "As55": -0.08, "As59": -0.56}, "gap_eV": {"r²SCAN+rVV10": 1.7, "HSE06-D3(BJ)": 2.06}, "band_edges_from_the_vacuum_eV": {"r²SCAN+rVV10": {"highest_filled": -5.94, "lowest_empty": -4.24}, "HSE06-D3(BJ)": {"highest_filled": -6.12, "lowest_empty": -4.07}}, "dipole_e_Å": -0.31}, {"state": "the path's start", "is": "a minimum", "energy_eV": 0.0, "lengths_Å": {"Ga49–As43": 2.46, "Ga49–As55": 2.56, "Ga49–As59": 2.42}}, {"state": "the saddle", "is": "a saddle", "energy_eV": 2.5, "lengths_Å": {"Ga49–As43": 3.46, "Ga49–As55": 5.27, "Ga49–As59": 3.0}, "bonded_neighbours_Å": {"As43": "Ga28 2.44, Ga37 2.45, Ga39 2.49", "Ga49": "Cl61 2.17, As60 2.62, As59 3.00", "As55": "Cl62 2.26, Ga51 2.43, Ga40 2.48", "As59": "Ga53 2.43, Ga38 2.48, Ga49 3.00"}, "bader_charges_e": {"As43": -0.61, "Ga49": 0.76, "As55": 0.05, "As59": -0.4}, "moments_muB": {"cell": 2.0, "As59": 0.75, "Ga49": 0.26, "As60": 0.13}, "gap_eV": {"r²SCAN+rVV10": 0.14, "HSE06-D3(BJ)": 0.41}, "dipole_e_Å": -0.23, "other_bonds_since_the_reactants": "Ga49–As60 formed"}, {"state": "the path's end", "is": "a minimum", "energy_eV": 1.57, "lengths_Å": {"Ga49–As43": 4.44, "Ga49–As55": 6.66, "Ga49–As59": 3.68}, "bonded_neighbours_Å": {"As43": "Ga28 2.44, Ga37 2.47, Ga39 2.60, As59 2.59", "Ga49": "Cl61 2.16, Ga53 2.52, As60 2.65", "As55": "Cl62 2.26, Ga51 2.44, Ga40 2.48", "As59": "Ga38 2.53, Ga53 2.54, As43 2.59"}, "bader_charges_e": {"As43": -0.54, "Ga49": 0.7, "As55": 0.03, "As59": -0.31}, "gap_eV": {"r²SCAN+rVV10": 1.44, "HSE06-D3(BJ)": 1.83}, "dipole_e_Å": -0.34, "other_bonds_since_the_reactants": "As43–As59, Ga49–Ga53 and Ga49–As60 formed"}, {"state": "the surface after the step", "is": "a minimum", "bonded_neighbours_Å": {"As43": "Ga28 2.44, Ga37 2.47, Ga39 2.63, As59 2.60", "As55": "Cl62 2.26, Ga51 2.43, Ga40 2.48", "As59": "Ga53 2.45, Ga38 2.56, As43 2.60"}, "bader_charges_e": {"As43": -0.53, "As55": 0.02, "As59": -0.29}, "gap_eV": {"r²SCAN+rVV10": 1.39, "HSE06-D3(BJ)": 1.78}, "band_edges_from_the_vacuum_eV": {"r²SCAN+rVV10": {"highest_filled": -5.66, "lowest_empty": -4.27}, "HSE06-D3(BJ)": {"highest_filled": -5.83, "lowest_empty": -4.05}}, "dipole_e_Å": -0.09, "other_bonds_since_the_reactants": "As43–As59 formed"}, {"state": "the leaving gas", "is": "a molecule of GaCl", "bonded_neighbours_Å": {"Ga49": "Cl61 2.21"}, "bader_charges_e": {"Ga49": 0.64}, "homo_lumo_gap_eV": {"r²SCAN+rVV10": 4.63, "HSE06-D3(BJ)": 5.14}}]}, "structures": {"about": "Positions in Å of the reacting groups and the atoms that hold them, with the vacuum along +z. The minima and saddles are r²SCAN+rVV10's. The slab is periodic in its plane, so two bonded atoms may be printed a cell apart.", "the path's start": "Ga28 3.97 11.28 10.25; Ga37 2.02 8.44 12.33; Ga38 2.00 14.05 12.33; Ga39 5.95 8.44 12.35; Ga40 5.98 14.15 12.13; As43 3.99 9.91 12.27; Ga49 3.75 11.34 14.26; Ga51 8.17 11.64 13.81; Ga53 0.02 11.70 13.85; As55 5.95 12.62 14.06; As59 1.96 12.95 14.52; As60 1.99 7.23 14.49; Cl61 4.02 10.12 16.05; Cl62 6.12 14.15 15.65", "the saddle": "Ga28 3.98 11.24 10.30; Ga37 2.06 8.54 12.09; Ga38 2.07 13.97 12.28; Ga39 5.87 8.57 12.37; Ga40 6.05 14.05 12.27; As43 3.91 10.10 12.46; Ga49 1.84 9.65 15.20; Ga51 8.18 11.75 13.84; Ga53 0.12 11.52 13.88; As55 6.03 12.74 14.37; As59 2.34 12.44 14.21; As60 1.98 7.23 14.24; Cl61 3.35 9.78 16.75; Cl62 6.76 14.52 15.55", "the path's end": "Ga28 3.96 11.30 10.22; Ga37 1.93 8.46 12.12; Ga38 2.20 13.82 12.33; Ga39 5.87 8.65 12.46; Ga40 6.12 14.10 12.30; As43 3.73 10.13 12.35; Ga49 0.80 9.26 15.58; Ga51 8.40 11.78 13.88; Ga53 0.30 11.18 14.02; As55 6.29 12.87 14.45; As59 2.73 11.92 13.92; As60 1.91 7.22 14.29; Cl61 1.17 8.87 17.67; Cl62 7.09 14.68 15.54"}, "notes_on_the_results": {"doubts": ["The total spin changes between the path's start and the saddle. The crossing between the spin states wasn't calculated, and may lie higher or slow the step.", "The total spin changes between the saddle and the path's end. The crossing between the spin states wasn't calculated, and may lie higher or slow the step.", "The single point of the saddle has a force of 0.17 eV/Å, where the run that made its structure had 0.03."]}, "run_times": ["search for the lowest product with the learned potential PET-MAD and D3(BJ), 2 runs (62 atoms): 74 to 164 s each on 16 vCPUs (AMD EPYC).", "r²SCAN+rVV10 relaxation in VASP, with the learned potential PET-MAD choosing the steps, 7 runs (60 to 62 atoms): 416 to 1,663 s each on 32 vCPUs (AMD EPYC, Intel Xeon).", "r²SCAN+rVV10 single point in VASP, after a rough start in RPBE, 11 runs (60 to 62 atoms): 419 to 4,343 s each on 32 vCPUs (AMD EPYC, Intel Xeon).", "r²SCAN+rVV10 relaxation of a molecule in VASP, with the learned potential PET-MAD choosing the steps, 2 runs (2 atoms): 92 to 109 s each on 8 vCPUs (AMD EPYC).", "r²SCAN+rVV10 single point of a molecule in VASP, after a rough start in RPBE, 2 runs (2 atoms): 128 to 130 s each on 8 vCPUs (AMD EPYC).", "relaxations with the learned potential PET-MAD and D3(BJ) (62 atoms): 80 s on 8 vCPUs (AMD EPYC).", "search for the step's paths with the learned potential PET-MAD and D3(BJ) (62 atoms): 1,549 s on 16 vCPUs (AMD EPYC).", "starts for a second search with the learned potential PET-MAD and D3(BJ) (62 atoms): 119 s on 8 vCPUs (AMD EPYC).", "searches for saddles and their ends with a learned potential, and not DFT (62 atoms): 67 s on one shared H100.", "single points on a second search's paths with the learned potential PET-MAD and D3(BJ) (62 atoms): 31 s on 4 vCPUs (AMD EPYC).", "r²SCAN+rVV10 search for saddles and their ends in VASP, with the learned potential PET-MAD choosing the steps (62 atoms): 47,215 s on 32 vCPUs (Intel Xeon).", "first guesses at the step's saddles with the learned potential PET-MAD and D3(BJ) (62 atoms): 81 s on 16 vCPUs (AMD EPYC).", "relaxations with a learned potential, and not DFT (60 atoms): 4 s on one shared H100.", "checks of the proposed structures with the learned potential PET-MAD and D3(BJ) (62 atoms): 18 s on 8 vCPUs (AMD EPYC).", "rev-vdW-DF2 single point of a molecule in VASP, after a rough start in RPBE (2 atoms): 109 s on 8 vCPUs (AMD EPYC).", "RPBE single point of a molecule in VASP, after a rough start in RPBE (2 atoms): 25 s on 8 vCPUs (AMD EPYC).", "HSE06-D3(BJ) single point of a molecule in VASP, after a rough start in RPBE (2 atoms): 68 s on 8 vCPUs (AMD EPYC).", "rev-vdW-DF2 single point in VASP, after a rough start in RPBE, 4 runs (60 to 62 atoms): 591 to 1,266 s each on 32 vCPUs (AMD EPYC, Intel Xeon).", "RPBE single point in VASP, after a rough start in RPBE, 4 runs (60 to 62 atoms): 437 to 675 s each on 32 vCPUs (AMD EPYC).", "HSE06-D3(BJ) single point in VASP, after a rough start in RPBE, 4 runs (60 to 62 atoms): 1,873 to 13,537 s each on 32 vCPUs (AMD EPYC, Intel Xeon).", "r²SCAN+rVV10 force constants by finite differences in VASP, 4 runs (60 to 62 atoms): 7,777 to 20,524 s each on 32 vCPUs (AMD EPYC).", "r²SCAN+rVV10 force constants by finite differences in VASP (2 atoms): 923 s on 8 vCPUs (AMD EPYC)."]}